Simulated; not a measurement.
{"material": "LiRuGa2", "structure_type": "space group Fm-3m", "space_group": "Fm-3m (225)", "method": "Plane-wave PAW DFT, on a perfect, fully ordered crystal. r²SCAN, PBEsol and RPBE each relaxed it at 0 K within its space group, and searched its primitive cell for a lower electronic or magnetic state. Each keeps its own lattice. The main method is r²SCAN, whose lattice and moments any further method takes, with no such search. Spin–orbit coupling is left out unless it's named. The linearised Boltzmann equation was solved with harmonic phonons and their couplings from density-functional perturbation theory. It leaves out thermal expansion, anharmonicity, defects, and scattering by other electrons or by spins. A mean resistivity is that of the mean conductivity. A mean free path is the Fermi surface's ρλ over the resistivity, unless it's weighted by the current.", "lab_check": "This method missed its lab check. At room temperature the main method differed from the measured phonon-limited resistivities of 10 compounds by a factor of 1.6 on average (7 too low). Studies of one compound can differ by 70%. It differed from 16 less certain values, most of which include defects' resistance, by a factor of 1.9 on average (15 too low).", "conventional_cell_by_method": {"r²SCAN": {"a_A": 6.0014}, "PBEsol": {"a_A": 5.9813}, "RPBE": {"a_A": 6.1161}}, "primitive_cell_in_r²SCAN": {"vectors_A": [[0.0, 3.0007, 3.0007], [3.0007, 0.0, 3.0007], [3.0007, 3.0007, 0.0]], "fractional_sites": [["Li", 0.0, 0.0, 0.0], ["Ru", 0.5, 0.5, 0.5], ["Ga", 0.25, 0.25, 0.25], ["Ga", 0.75, 0.75, 0.75]]}, "by_method": {"r²SCAN": {"resistivity_uohm_cm": {"295 K": 23.2, "373 K": 29.5, "673 K": 53.6}, "at_295_K": {"mean_free_path_nm": 3.77, "current_weighted_mean_free_path_nm": 4.17}, "on_the_0_K_Fermi_surface": {"electron_phonon_coupling": 0.841, "transport_coupling": 0.909, "log_mean_phonon_meV": 9.41, "squared_plasma_energy_eV2": 45.1}}, "PBEsol": {"resistivity_uohm_cm": {"295 K": 18.6, "373 K": 23.7, "673 K": 43.5}, "at_295_K": {"mean_free_path_nm": 4.64, "current_weighted_mean_free_path_nm": 5.06}, "on_the_0_K_Fermi_surface": {"electron_phonon_coupling": 0.682, "transport_coupling": 0.718, "log_mean_phonon_meV": 10.6, "squared_plasma_energy_eV2": 44.1}}, "RPBE": {"resistivity_uohm_cm": {"295 K": 20.7, "373 K": 26.4, "673 K": 48.3}, "at_295_K": {"mean_free_path_nm": 4.31, "current_weighted_mean_free_path_nm": 4.68}, "on_the_0_K_Fermi_surface": {"electron_phonon_coupling": 0.705, "transport_coupling": 0.739, "log_mean_phonon_meV": 10.4, "squared_plasma_energy_eV2": 40.6}}, "r²SCAN with spin–orbit coupling": {"resistivity_uohm_cm": {"295 K": 23.8, "373 K": 30.3, "673 K": 54.9}, "at_295_K": {"mean_free_path_nm": 3.72, "current_weighted_mean_free_path_nm": 4.11}, "on_the_0_K_Fermi_surface": {"electron_phonon_coupling": 0.845, "transport_coupling": 0.912, "log_mean_phonon_meV": 9.4, "squared_plasma_energy_eV2": 44.3}}}, "mean_resistivity_at_295_K": {"range_across_methods_as_percent_of_their_mean": 24.0, "over_copper's_in_the_same_functional": {"r²SCAN": 14.0, "PBEsol": 11.5, "RPBE": 11.1, "r²SCAN with spin–orbit coupling": 14.3}}, "convergence_in_r²SCAN_at_295_K": {"meshes": {"electrons": [16, 16, 16], "phonons": [4, 4, 4], "scattering": [16, 16, 16]}, "compared_with": {"electrons": [24, 24, 24], "phonons": [6, 6, 6], "scattering": [24, 24, 24]}, "largest_change_of_the_resistivity_along_an_axis_percent": -0.2}, "run_times": ["r²SCAN relaxation of the crystal, with a search for lower electronic states, in the DFT code (4 atoms): 46 s on 32 vCPUs (AMD EPYC).", "PBEsol relaxation of the crystal, with a search for lower electronic states, in the DFT code (4 atoms): 22 s on 32 vCPUs (AMD EPYC 9755).", "RPBE relaxation of the crystal, with a search for lower electronic states, in the DFT code (4 atoms): 26 s on 32 vCPUs (Intel Xeon).", "r²SCAN phonons and phonon-limited resistivity, in the DFT code, 3 runs (4 atoms): 43 to 86 s each on one H100.", "PBEsol phonons and phonon-limited resistivity, in the DFT code, 2 runs (4 atoms): 42 to 54 s each on one H100.", "RPBE phonons and phonon-limited resistivity, in the DFT code, 2 runs (4 atoms): 35 to 59 s each on one H100.", "r²SCAN with spin–orbit coupling phonons and phonon-limited resistivity, in the DFT code, 2 runs (4 atoms): 65 to 74 s each on one H100."]}